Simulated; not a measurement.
{"formula": "RbLi3Ta4O12", "space_group": "Im-3", "property": "relaxed structure and formation energy", "method": {"name": "r²SCAN", "program": "dft", "known_error": "On oxides and halides in our tests, it missed measured formation enthalpies by 0.07 eV per atom and volumes by 1% on average. Its competing phases and elements may have used any of our builds. Put on one zero, their energies agreed within 0.13 meV per atom in nine of ten, but about one magnetic run in fifty ended in another state."}, "notes": ["A learned potential took the relaxation's first steps, and DFT finished it. No distortion of lower symmetry was looked for, except any that an order of spins or orbitals brings, so the crystal may be unstable against one.", "The values with spin–orbit coupling rest on a further run, with no atom moved. All the others leave it out.", "The hull is built from a list of measured and predicted phases of these elements, in the same method. Most of those were relaxed by a learned potential and then loosely by DFT, which in a few left the potential's cell as it was.", "In our tests the cohesive energies of 22 transition metals missed by 0.4 eV per atom on average, and a compound carries its elements' errors in proportion.", "The formation energy is relative to bcc Rb, bcc Li, bcc Ta and O₂ molecules.", "Our list of phases has no other structure of this formula, so none was compared.", "In a wide-gap oxide of Ti, V, Nb, Ta, Mo or W, the gap in r²SCAN is typically 0 to 15% below the measured edge of absorption, by our tests."], "values": {"formation_energy_eV_per_atom": -2.863, "energy_above_hull_meV_per_atom": 59, "cohesive_energy_eV_per_atom": 6.43, "band_gap_eV": 3.43, "gap_is_direct": false, "least_direct_gap_eV": 3.52, "density_g_per_cm3": 7.55, "volume_Å3_per_atom": 11.23, "magnetic_order": "none", "formation_energy_with_spin_orbit_eV_per_atom": -2.86, "band_gap_with_spin_orbit_eV": 3.34, "least_direct_gap_with_spin_orbit_eV": 3.34, "dimensions_of_bonding": 3, "is_polar": false, "nearest_neighbours_Å": {"Ta–O": 1.99, "Li–O": 2.16, "Rb–O": 2.75}, "neighbours": {"Rb": "12 O at 2.75 Å [RbO₁₂ icosahedron]", "Li": "8 O (4 at 2.16 and 4 at 2.78 Å) [4 more O at 3.26 Å]", "Ta": "6 O at 1.99 Å [TaO₆ octahedron]", "O": "2 Ta at 1.99 Å, 2 Li at 2.16 and 2.78 Å and 1 Rb at 2.75 Å"}, "shortest_distances_of_other_pairs_Å": {"Rb–Ta": 3.32, "Li–Ta": 3.32, "Rb–Li": 3.83, "Li–Li": 3.83, "Ta–Ta": 3.83}, "lowest_mixture_of_other_formulas": [{"formula": "LiTaO3", "space_group": "R3c", "share_of_atoms": 0.75, "formation_energy_eV_per_atom": -2.946, "structure_is_from": "the Materials Project"}, {"formula": "RbTaO3", "space_group": "C2/m", "share_of_atoms": 0.25, "formation_energy_eV_per_atom": -2.854, "structure_is_from": "the Materials Project"}], "energy_above_that_mixture_meV_per_atom": 59}, "structure": {"cell": {"a": 7.659}, "sites": [["Rb", "2a", 0, 0, 0], ["Li", "6b", 0, 0.5, 0.5], ["Ta", "8c", 0.25, 0.25, 0.25], ["O", "24g", 0, 0.1977, 0.2993]], "relaxed_in": "r²SCAN", "before_relaxation": {"source": "a calculated one from the Alexandria database", "space_group": "Im-3", "cell": {"a": 7.74}, "sites": [["Rb", "2a", 0, 0, 0], ["Li", "6b", 0, 0.5, 0.5], ["Ta", "8c", 0.25, 0.25, 0.25], ["O", "24g", 0, 0.1993, 0.2981]]}}, "notes_on_the_results": {"notes": ["Through its 8 O, Li shares edges with 4 Li and 8 Ta. Through its 6 O, Ta shares edges with 6 Li, and corners with 6 Ta (Ta–O–Ta 148°). That count leaves out Rb.", "No moments survive from a start with parallel spins.", "The band gap is indirect, from a point near k = (0.36, 0.01, 0.31) to H. The least direct gap lies at Γ. Here k is in the reciprocal axes of the conventional cell."]}, "run_times": {"relaxation_and_ground_state": ["The learned potential PET-MAD, first guess at the structure, which DFT may not use (20 atoms): 17 s on 4 vCPUs (AMD EPYC).", "r²SCAN single point, 3 runs (20 atoms): from 10 s (4×4×4 k-mesh, spin-polarised) to 11 s (6×6×6 k-mesh) on 4 vCPUs (Intel Xeon), summing to 31 s.", "r²SCAN relaxation (20 atoms, 4×4×4 k-mesh, 5 steps): 12 s on 4 vCPUs (Intel Xeon).", "r²SCAN single point with band energies, 3 runs (20 atoms, 4×4×4 k-mesh): from 10 s (bands at 15 k-points) to 14 s (bands at 24 k-points) on 4 vCPUs (Intel Xeon), summing to 35 s.", "r²SCAN+SOC single point with band energies (20 atoms, 3×3×3 k-mesh, bands at 8 k-points): 8 s on 16 vCPUs (Intel Xeon).", "Together these used 8.5 vCPU-minutes."]}}